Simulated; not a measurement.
{"formula": "Sr2MnWO6", "space_group": "P2_1/c", "property": "band gap and magnetic moments under pressure", "method": {"name": "r²SCAN+U (U = 1.7 eV on Mn and 3 eV on W), from cells of slightly less and more volume with the shape and atoms relaxed, at 0 K", "program": "dft", "known_error": "In our tests of r²SCAN on nine mostly stiff crystals without moments, the gap's dE/d ln V was on average 1.0 eV from the measured one and its dE/dP 7 meV per GPa, though a soft crystal's error per GPa can be many times that, and those tests say nothing of a magnet's slopes."}, "notes": ["The slopes leave out spin–orbit coupling, which can change them.", "The remaining notes are on the crystal's structure and ground state.", "In our tests on oxides of divalent Mn or Ni, the gap in r²SCAN with a U was mostly too narrow, by up to 1.8 eV.", "r²SCAN+U can choose the wrong magnetic order, or give one to a crystal that really has none."], "caution": "The crystal's structure or ground state is in some doubt; see the notes after the results.", "values": {"gap_slope_with_pressure_meV_per_GPa": -49.1, "gap_slope_with_log_volume_eV": 6.84, "least_direct_gap_slope_with_log_volume_eV": 6.81, "log_moment_slope_with_log_volume": 0.11, "hydrostatic_bulk_modulus_GPa": 139}, "structure": {"cell": {"a": 5.679, "b": 5.694, "c": 9.819, "beta": 125.24}, "sites": [["Sr", "4e", 0.2543, 0.028, 0.7495], ["Mn", "2a", 0, 0, 0], ["W", "2d", 0.5, 0, 0.5], ["O", "4e", 0.2006, 0.0135, 0.2648], ["O", "4e", 0.2665, 0.7041, 0.0325], ["O", "4e", 0.3332, 0.2323, 0.0347]], "relaxed_in": "r²SCAN+U (U = 1.7 eV on Mn and 3 eV on W)", "starting_structure": "a measured one from the Crystallography Open Database"}, "ground_state": {"method": "r²SCAN+U", "program": "dft", "energy_above_hull_meV_per_atom": 0, "band_gap_eV": 2.25, "band_gap_with_spin_orbit_eV": 2.2, "magnetic_order": "antiferromagnetic"}, "notes_on_the_results": {"notes": ["With 2% less and more volume (steps of 0.02 in ln V), and the shape and atoms relaxed, in the same magnetic order, the pressure changes by +2.91 and −2.66 GPa, which is a bulk modulus of 139 GPa. Each 1% of volume changes a by 0.29%, b by 0.39% and c by 0.31%, and the angles too.", "The r²SCAN+U gap changes by −138 meV when squeezed and by +135 meV when stretched, so dE/d ln V is 6.84 eV and dE/dP is −49.1 meV per GPa.", "The least direct gap changes by −138 meV when squeezed and by +135 meV when stretched, so its dE/d ln V is 6.81 eV and its dE/dP is −48.9 meV per GPa.", "The integral of the spin density's size, which is 0.49 μB per atom, changes by −0.24% when squeezed and by +0.22% when stretched, so d ln m/d ln V is 0.11.", "The remaining notes are on the crystal's structure and ground state.", "In rougher runs, whose k-points may differ, another magnetic order has nearly the lowest one's energy, and a gap in r²SCAN+U that is about 0.4 eV narrower."]}, "run_times": {"this_property": ["r²SCAN+U relaxation in a fixed cell, 7 runs (40 atoms, 80 k-points, spin-polarised): from 63 s (3 steps) to 1.9 min (4 steps) on 16 vCPUs (AMD EPYC), summing to 10 min.", "r²SCAN+U single point with band energies, 3 runs (40 atoms, 80 k-points, bands at 35 k-points, spin-polarised): 47 to 62 s each on 16 vCPUs (AMD EPYC), summing to 2.8 min.", "Together these used 3.5 vCPU-hours."]}}